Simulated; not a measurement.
{"formula": "ZnHfTeO6", "space_group": "P-31c", "property": "elastic stiffness", "method": {"name": "r²SCAN, from the stresses under strains of about 1% with the atoms relaxed, at 0 K", "program": "dft", "known_error": "In our tests of r²SCAN on semiconductors and insulators without moments, the bulk modulus was typically 6% from the measured one (167 crystals), and the shear modulus 4%, mostly too high (57)."}, "notes": ["The constants are the independent ones, in Voigt's notation, with x along a and y in the plane of a and b.", "The first three moduli are a polycrystal's, as Hill's means of Reuss's and Voigt's bounds, and they give the sound speeds and the Debye temperature. The hydrostatic bulk modulus is a single crystal's, in the limit of zero pressure. The minimum conductivity is Cahill's estimate of what vibrations alone would carry in the same solid fully disordered, at high temperature, and isn't the crystal's.", "An elastically stable crystal can still have unstable vibrations.", "The values leave out spin–orbit coupling.", "The remaining notes are on the crystal's structure and ground state.", "The gap in r²SCAN is typically 20 to 30% too narrow, by our tests."], "values": {"bulk_modulus_GPa": 137, "shear_modulus_GPa": 49.0, "young_modulus_GPa": 131, "poisson_ratio": 0.34, "elastically_stable": true, "elastic_constants_GPa": {"C11": 278, "C12": 154, "C13": 72.0, "C33": 162, "C44": 37.1, "C15": -19.2}, "density_g_per_cm3": 7.28, "hydrostatic_bulk_modulus_GPa": 128, "bulk_modulus_bounds_GPa": [128, 146], "shear_modulus_bounds_GPa": [42.7, 55.4], "universal_anisotropy_index": 1.6, "bulk_over_shear_modulus": 2.79, "young_moduli_along_x_y_z_GPa": [163, 163, 138], "linear_compressibilities_along_x_y_z_per_TPa": [1.51, 1.51, 4.82], "longitudinal_sound_speed_km_per_s": 5.27, "transverse_sound_speed_km_per_s": 2.59, "mean_sound_speed_km_per_s": 2.91, "debye_temperature_K": 380, "minimum_lattice_thermal_conductivity_W_per_m_K": 1.1}, "structure": {"cell": {"a": 5.261, "c": 8.89}, "sites": [["Zn", "2b", 0, 0, 0], ["Hf", "2c", "1/3", "2/3", 0.25], ["Te", "2d", "2/3", "1/3", 0.25], ["O", "12i", 0.0223, 0.362, 0.6315]], "relaxed_in": "r²SCAN", "starting_structure": "a calculated one from the Alexandria database"}, "ground_state": {"method": "r²SCAN", "program": "dft", "energy_above_hull_meV_per_atom": 149, "magnetic_order": "none"}, "notes_on_the_results": {"notes": ["The remaining notes are on the crystal's structure and ground state.", "The crystal lies 149 meV per atom above another structure of this formula, one from our own calculations in space group P321."]}, "run_times": {"this_property": ["r²SCAN relaxation in a fixed cell for the elastic constants, 5 runs (18 atoms, 144 k-points): from 12 s (1 step) to 38 s (5 steps) on 16 vCPUs (Intel Xeon), summing to 2.0 min."]}}